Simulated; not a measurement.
{"formula": "K3Mn2S4", "space_group": "C2/c", "property": "plasma frequency and Fermi velocity", "method": {"name": "r²SCAN+rVV10", "program": "The DFT code and BoltzTraP2 26.3.1", "known_error": "In our tests on 28 metals, its plasma frequencies missed the measured ones by 13% in the median and were mostly too high, most of all in the magnets Fe and FeSn, at 1.7 and 2.6 times the measured."}, "notes": ["BoltzTraP2 interpolated the bands from 7385 irreducible k-points. The sums over the Fermi surface are at 300 K, without spin–orbit coupling. The plasma frequency is Drude's, unscreened. All electrons are taken to have one mean free path λ, which isn't calculated. Correlations that make electrons heavier are left out.", "These are the figures of the magnetic order that is given, and can change much with that order.", "The remaining notes are on the crystal's structure and ground state.", "r²SCAN+rVV10 can give a metal moments that are too large, or that the real one lacks, and can choose the wrong order."], "caution": "Some of these results are doubtful; see the notes after them.", "values": {"plasma_frequency_eV": 0.78, "rms_fermi_velocity_1e5_m_per_s": 2.03, "resistivity_times_mean_free_path_1e-16_ohm_m2": 184, "lowest_plasma_frequency_eV": 0.21, "highest_plasma_frequency_eV": 1.31, "resistivity_times_mean_free_path_along_best_axis_1e-16_ohm_m2": 67.8, "resistivity_times_mean_free_path_along_worst_axis_1e-16_ohm_m2": null}, "structure": {"cell": {"a": 13.733, "b": 10.281, "c": 6.468, "beta": 90.81}, "sites": [["K", "4e", 0, 0.1001, 0.25], ["K", "8f", 0.1146, 0.3659, 0.525], ["Mn", "8f", 0.2106, 0.1254, 0.9303], ["S", "8f", 0.125, 0.3174, 0.0124], ["S", "8f", 0.1681, 0.071, 0.5907]], "relaxed_in": "r²SCAN+rVV10", "starting_structure": "a calculated one from the Alexandria database"}, "ground_state": {"method": "r²SCAN+rVV10", "program": "dft", "energy_above_hull_meV_per_atom": 14, "magnetic_order": "antiferromagnetic"}, "notes_on_the_results": {"notes": ["The plasma frequency is 1.31 eV along c, 0.23 along a and 0.21 along b, with a root mean square of 0.78. On their own k-mesh, these sums have 0.14 states per eV and atom at the Fermi level.", "The resistivity times λ is 67.8 × 10⁻¹⁶ Ω m² along c, 1100 along a and 1400 along b, with a harmonic mean of 184. A product of over 999 isn't given as a value, since it is only rough, and the k-mesh's noise can make it far too low.", "Its free electrons move almost only along one direction. Such a metal often opens a gap by a Peierls distortion, which needs a larger cell or less symmetry than the relaxation allows.", "In this method it has few carriers, whose number rests on a slight overlap of the bands, so these figures are only rough.", "The remaining notes are on the crystal's structure and ground state.", "The ground state's bands, in r²SCAN+rVV10, touch or overlap only slightly, and that functional can close a real gap."]}, "run_times": {"this_property": ["r²SCAN+rVV10 single point with band energies, 28 runs (18 atoms, 192 k-points, spin-polarised): from 76 s (bands at 57 k-points) to 5.4 min (bands at 568 k-points) on 16 vCPUs, summing to 83 min.", "BoltzTraP2, band interpolation and Boltzmann transport, 5 runs (18 atoms, 8 bands): from 3 s (57 irreducible k-points) to 30 s (2,575 irreducible k-points) on 4 vCPUs (Intel Xeon), summing to 46 s.", "BoltzTraP2, band interpolation and Boltzmann transport (18 atoms, 8 bands, 7,385 irreducible k-points): 2.6 min on 32 vCPUs (AMD EPYC).", "Together these used 23 vCPU-hours."]}}